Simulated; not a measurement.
{"formula": "MgCdTe2", "space_group": "R3m", "property": "surface energy and band edges", "of": {"face": "(1 0 -1 4)", "terminations": ["half a plane of MgCd, with 2 Te at 1.62 Å beneath it as cut", "half a plane of MgCd, with 2 Te at 1.62 Å beneath it as cut"]}, "method": {"name": "r²SCAN+rVV10 on a slab, with HSE06 for the band edges that are marked so", "program": "dft", "known_error": "In our tests on ten faces, ionisation energies were on average 0.4 eV off in HSE06 and 0.8 in r²SCAN, and up to 1.1 and 1.7 too low (MgO), and seven faces' affinities 0.3 and 0.4 eV off on average, and up to 0.9 and 1.2; the surface energy is untested."}, "notes": ["The band edges are the crystal's own, and leave out the face's states in the gap, which either side may hold.", "The cut leaves half of one plane on each side, and a face that ends in a whole plane can have very different values.", "The cut breaks 4.8 Cd–Te (2.82 Å) and 4.8 Mg–Te (2.79 Å) bonds per nm², for the two new faces together.", "The slab's two sides end in the same planes, but their atoms may lie differently, so its energy and stress are their means, and any pair of numbers has one for each.", "The slab is bare and stoichiometric. A learned potential (PET-OMat) chose its cut and starting positions, from which r²SCAN+rVV10 relaxed it, with its middle held. A reconstruction may have been missed.", "The remaining notes are on the crystal's structure and ground state.", "The gap in r²SCAN+rVV10 is typically 20 to 30% too narrow, by our tests.", "With spin–orbit coupling a gap in r²SCAN+rVV10 is usually too narrow, so it needn't be nearer the real one than the gap without."], "caution": "Some of these results are doubtful; see the notes after them.", "structure": {"cell": {"a": 4.585, "c": 22.399}, "sites": [["Mg", "3a", 0, 0, 0], ["Cd", "3a", 0, 0, 0.4986], ["Te", "3a", 0, 0, 0.3725], ["Te", "3a", 0, 0, 0.8755]], "relaxed_in": "r²SCAN+rVV10", "starting_structure": "a calculated one from the Alexandria database", "slab": {"atoms": 56, "thickness_A": 22.7, "surface_cell": {"a": 9.15, "b": 9.17, "gamma": 90.0}}}, "values": {"mean_surface_energy_J_per_m2": 0.52, "ionisation_energy_eV": [6.09, 6.12], "electron_affinity_eV": [4.24, 4.27], "ionisation_energy_hse06_eV": [6.31, 6.34], "electron_affinity_hse06_eV": [4.1, 4.12], "filled_surface_states_above_valence_top_eV": 0.34, "mean_tensile_surface_stress_averaged_over_directions_N_per_m": -0.2, "outer_atoms_move_out_from_slab_middle_A": [{"Mg": -2.62, "Cd": -1.34}, {"Mg": -2.65, "Cd": -1.37}]}, "ground_state": {"method": "r²SCAN+rVV10", "program": "dft", "energy_above_hull_meV_per_atom": 2, "magnetic_order": "none"}, "notes_on_the_results": {"notes": ["Relaxing forms new Mg–Te bonds of 3.06 Å in place of severed ones.", "It moves Mg atoms by up to 2.7 Å, so the values are of a face that has rearranged, and may no longer end as it was cut.", "The values leave out spin–orbit coupling, which takes the crystal's gap from 1.85 to 1.59 eV, and can move both band edges."]}, "run_times": {"this_property": ["The learned potential PET-OMat, first guess at the structure, which DFT may not use (4 atoms): 10 s on 4 vCPUs (AMD EPYC).", "The learned potential PET-OMat, screening and relaxations of candidate slabs, 4 runs (at most 128 atoms): from 20 s (1 face) to 2.5 min (12 faces) on 16 vCPUs (AMD EPYC), summing to 4.2 min.", "r²SCAN+rVV10 relaxation in a fixed cell, 6 runs (cell with vacuum): from 33 s (28 atoms, 8 k-points, 4 steps) to 58 s (56 atoms, 4 k-points, 7 steps) on 16 vCPUs, summing to 4.8 min.", "r²SCAN+rVV10 single point, 13 runs (cell with vacuum): from 21 s (40 atoms, 4 k-points) to 2.2 min (28 atoms, 72 k-points) on 16 vCPUs, summing to 11 min.", "r²SCAN+rVV10 single point, 7 runs: from 7 s (4 atoms, 99 k-points) to 57 s (4 atoms, 1,584 k-points) on 4 vCPUs (AMD EPYC), summing to 3.0 min.", "r²SCAN+rVV10 single point with band energies, 3 runs (cell with vacuum): from 74 s (40 atoms, 9 k-points, bands at 20 k-points) to 2.0 min (56 atoms, 9 k-points, bands at 14 k-points) on 16 vCPUs (AMD EPYC), summing to 4.8 min.", "r²SCAN+rVV10 single point with band energies (4 atoms, 64 k-points, bands at 1 k-point): 6 s on 4 vCPUs (AMD EPYC).", "HSE06 single point (4 atoms, 64 k-points): 8 s on 16 vCPUs (AMD EPYC).", "HSE06 single point, 2 runs (28 atoms, cell with vacuum): 6.7 min (3 k-points) and 12 min (4 k-points) on 16 vCPUs (AMD EPYC).", "HSE06 single point (40 atoms, 4 k-points, cell with vacuum): 23 min on 32 vCPUs (AMD EPYC).", "Together these used 24 vCPU-hours.", "These runs were for 5 cuts of its faces together."]}}